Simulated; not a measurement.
{"material": "amorphous Al₂₉Zr₂₉La₂₅Hf₁₇ oxide", "family": "amorphous high-κ oxides", "design": {"base": "Zr", "second": "Hf", "second_percent": 17, "third": "Al", "third_percent": 29, "fourth": "La", "fourth_percent": 25, "nitrogen": 0}, "nominal_atomic_percent": {"Al": 10.62, "Hf": 6.23, "La": 9.16, "O": 63.37, "Zr": 10.62}, "method": "One cell of this glass, which learned potentials quenched from the melt and DFT then relaxed. One cell's values scatter about the glass's. Springs kept the hot anions from pairing. So fast a quench leaves more disorder than a real glass has, and the composition may really crystallise or unmix. VASP then calculated the cells in r²SCAN+rVV10 at one k-point, without spin. A cell counts as relaxed if no force is over 0.15 eV/Å. A learned potential proposes how the ions follow a strain or a field, and directions in which it slides are pinned. That can leave one cell's modulus a fifth too high. The moduli are Voigt's averages, an upper bound. Neighbours are counted within 1.32 times the cation's usual distance to its three nearest anions, and their means are over the cations. The mean bond length averages each kind of bond's median. The formation energy is from the elements' crystals and molecules, whose runs had their own cutoff and k-meshes, with no correction. The electrons' responses are plain r²SCAN's. The spectrum is of independent electrons on a finer mesh, with the empty bands raised by HSE06's shift. Tauc's line is fitted where α is 30,000 to 200,000 per cm, and no gap is given where it ends well below the cells' lowest transitions. The index is at 633 nm, from ε∞ in a finite field, with that spectrum's dispersion.", "check_against_measurements": {"summary": "Against measurements on dense films and bulk glasses of oxides and oxynitrides, this method's mean error, and its root-mean-square error in a change, were: density 1% low and 5% (45 cases); Young's modulus 18% low and 21% (29 cases); index 1% high and 3% (34 cases); dielectric constant κ 3% low and 37% (76 cases); Tauc gap 13% low and 23% (31 cases, and 1 with no value). Over amorphous materials of all sorts, they were 1% high and 2% for 50 bond lengths, and 1% high and 13% for 53 coordination numbers. No formation energy or thermal conductivity was compared.", "properties": {"density": {"bar": "met", "least_change_taken_as_resolved": "12%"}, "Young's modulus": {"bar": "missed, with an error in a change of 21% (23% among films), against a bar of 11% and 64% for predicting no change", "least_change_taken_as_resolved": "26%"}, "refractive index": {"bar": "missed, with an error in a change of 4.1% among films, against a bar of 3.5% and 19% for predicting no change", "least_change_taken_as_resolved": "7%"}, "dielectric constant κ": {"bar": "missed, with an error in a change of 37% (45% among films), against a bar of 15% and 90% for predicting no change", "least_change_taken_as_resolved": "57%"}, "Tauc gap": {"bar": "missed, with an error in a change of 23%, against a bar of 9% and 39% for predicting no change", "least_change_taken_as_resolved": "26%"}, "mean bond length": {"bar": "missed, with an error in a change of 2.7% among films, against a bar of 2% and 22% for predicting no change", "least_change_taken_as_resolved": "4%"}, "mean coordination number": {"bar": "missed, with an error in a change of 13% (15% among films), against a bar of 10% and 69% for predicting no change", "least_change_taken_as_resolved": "17%"}}}, "atoms_in_the_cell": {"Al": 11, "Hf": 6, "La": 9, "O": 64, "Zr": 11}, "density_g_per_cm3": 5.876, "youngs_modulus_gpa": 103.614, "mean_coordination": 6.27, "mean_bond_length_angstrom": 2.193, "formation_energy_ev_per_atom": -3.574, "static_dielectric_constant": 19.961, "refractive_index": 2.013, "tauc_gap_ev": 5.323, "bulk_modulus_gpa": 95.029, "shear_modulus_gpa": 39.299, "electronic_dielectric_constant": 3.94, "hse06_gap_between_levels_at_gamma_ev": 5.205, "failures": [], "structure_from_the_learned_potential": {"cubic_cell_side_angstrom": 11.005, "positions_angstrom": {"Al": [[1.951, 5.103, 2.943], [6.196, 1.632, 10.934], [8.989, 7.289, 6.719], [8.558, 10.62, 6.871], [4.239, 8.318, 5.371], [2.269, 2.523, 5.004], [3.075, 10.833, 6.679], [3.26, 6.836, 8.402], [10.102, 2.592, 5.813], [4.333, 4.105, 4.702], [5.774, 2.214, 3.574]], "Hf": [[0.458, 6.518, 8.983], [8.585, 0.468, 2.971], [8.952, 9.542, 9.606], [5.674, 5.865, 7.222], [6.345, 9.901, 0.92], [6.086, 6.729, 10.587]], "La": [[8.116, 3.745, 1.617], [5.573, 9.416, 8.346], [2.937, 7.734, 0.754], [3.077, 0.577, 10.4], [3.353, 10.664, 3.284], [5.966, 2.029, 7.736], [0.624, 5.368, 5.862], [8.5, 4.438, 8.943], [5.788, 6.659, 3.176]], "O": [[1.564, 1.049, 4.189], [7.668, 2.143, 3.464], [0.794, 2.858, 6.259], [5.508, 0.48, 3.699], [4.033, 5.215, 8.159], [6.756, 10.946, 6.691], [5.837, 7.889, 1.232], [2.971, 4.052, 5.857], [10.303, 0.195, 6.86], [5.735, 0.165, 10.037], [3.812, 2.55, 3.747], [1.189, 4.473, 8.91], [10.529, 3.564, 1.628], [10.132, 1.539, 4.32], [1.871, 9.537, 10.921], [1.365, 3.612, 3.708], [10.569, 5.646, 10.676], [9.943, 6.055, 7.639], [2.08, 5.197, 1.198], [6.865, 6.418, 8.74], [9.226, 2.561, 7.376], [7.301, 9.825, 2.803], [7.658, 6.296, 6.141], [10.542, 10.806, 10.083], [1.374, 1.744, 8.893], [4.523, 7.665, 9.619], [1.103, 6.371, 3.771], [10.16, 7.573, 5.424], [7.078, 8.841, 10.193], [5.356, 5.481, 5.244], [6.763, 4.119, 7.312], [5.862, 3.043, 5.157], [9.146, 9.232, 0.666], [3.639, 8.227, 3.726], [7.246, 0.822, 1.14], [3.097, 1.56, 6.385], [10.078, 0.821, 1.718], [4.397, 10.061, 5.71], [6.015, 8.222, 4.971], [3.563, 10.466, 8.302], [7.008, 2.887, 10.028], [7.484, 5.098, 3.383], [0.385, 7.949, 1.443], [9.163, 6.939, 2.56], [4.585, 2.092, 0.495], [8.462, 0.226, 8.615], [4.412, 10.125, 1.222], [3.728, 5.082, 3.229], [8.567, 10.515, 4.99], [9.528, 4.155, 5.238], [4.887, 5.391, 0.488], [4.32, 7.573, 6.992], [1.715, 6.781, 7.385], [1.78, 9.993, 5.83], [10.765, 9.772, 3.339], [8.572, 8.869, 7.492], [1.62, 0.311, 1.727], [4.034, 2.443, 8.81], [1.992, 2.682, 0.881], [7.906, 5.881, 0.223], [5.787, 3.446, 2.269], [10.04, 2.915, 10.034], [2.181, 6.896, 9.857], [10.183, 7.964, 9.639]], "Zr": [[0.211, 10.038, 0.924], [7.546, 4.46, 5.215], [10.65, 7.736, 3.493], [9.531, 7.174, 0.619], [2.524, 3.182, 7.849], [0.628, 2.0, 2.477], [0.663, 3.912, 10.937], [10.375, 1.394, 8.751], [0.15, 10.789, 5.077], [6.487, 10.129, 4.791], [3.996, 3.793, 1.372]]}}, "structure_relaxed_by_dft": {"cubic_cell_side_angstrom": 10.949, "positions_angstrom": {"Al": [[1.732, 5.018, 2.759], [6.088, 1.704, 0.447], [8.782, 7.21, 6.607], [8.509, 10.613, 6.797], [4.341, 7.962, 5.275], [2.4, 2.548, 4.941], [3.264, 10.885, 6.663], [3.219, 6.786, 8.347], [10.186, 2.38, 5.897], [4.141, 4.549, 4.444], [5.656, 2.397, 3.56]], "Hf": [[0.427, 6.515, 8.885], [8.46, 0.517, 3.107], [8.898, 9.529, 9.54], [5.569, 5.554, 6.974], [6.422, 9.75, 0.866], [5.984, 6.526, 10.483]], "La": [[8.212, 3.666, 1.395], [5.673, 9.073, 8.145], [3.043, 7.503, 0.828], [3.017, 0.478, 10.342], [3.421, 10.516, 3.077], [6.009, 1.74, 8.301], [0.62, 5.254, 5.817], [8.424, 4.445, 8.821], [6.617, 7.052, 3.351]], "O": [[1.737, 0.999, 4.197], [7.596, 2.22, 3.817], [0.942, 2.751, 6.249], [5.403, 0.668, 3.765], [3.909, 5.11, 8.046], [6.718, 0.037, 6.707], [5.951, 7.666, 1.205], [2.942, 4.172, 5.714], [10.163, 0.492, 6.706], [5.983, 0.215, 10.254], [3.8, 2.76, 3.545], [1.114, 4.486, 8.75], [10.542, 3.536, 1.634], [10.183, 1.47, 4.275], [1.896, 9.382, 0.097], [1.338, 3.563, 3.686], [10.414, 5.578, 10.513], [9.774, 6.067, 7.57], [1.843, 5.206, 1.027], [6.629, 6.321, 8.499], [9.301, 2.717, 7.445], [7.125, 9.651, 2.925], [7.545, 6.068, 5.911], [10.543, 10.732, 10.042], [1.336, 1.889, 9.016], [4.469, 7.593, 9.63], [0.987, 6.274, 3.697], [9.919, 7.523, 5.305], [7.08, 8.661, 10.048], [4.818, 6.119, 5.063], [6.666, 3.859, 7.223], [5.671, 3.696, 4.825], [8.975, 9.247, 0.653], [3.816, 8.258, 3.594], [7.239, 0.778, 1.454], [3.318, 1.684, 6.353], [9.973, 0.725, 1.826], [4.294, 9.9, 5.589], [6.176, 8.298, 5.333], [3.998, 10.66, 8.239], [6.937, 2.85, 10.287], [7.604, 4.956, 3.275], [0.223, 7.817, 1.389], [8.905, 7.084, 2.489], [4.346, 1.748, 0.753], [8.447, 0.274, 8.545], [4.476, 9.857, 1.131], [3.524, 5.174, 2.896], [8.487, 10.45, 4.967], [9.671, 3.944, 5.186], [4.726, 5.179, 0.268], [4.26, 7.534, 7.048], [1.663, 6.767, 7.29], [1.711, 10.155, 6.313], [0.153, 9.611, 3.399], [8.485, 8.841, 7.418], [1.582, 0.361, 1.652], [3.958, 2.489, 8.995], [2.001, 2.709, 0.857], [7.847, 5.748, 0.091], [5.912, 3.119, 1.919], [9.853, 2.89, 10.101], [2.13, 6.879, 9.778], [10.11, 7.961, 9.592]], "Zr": [[0.196, 9.945, 0.963], [7.713, 4.148, 5.039], [10.549, 7.672, 3.438], [9.402, 7.138, 0.52], [2.623, 3.238, 7.809], [0.596, 1.954, 2.502], [0.68, 3.864, 10.764], [10.328, 1.449, 8.795], [0.335, 10.731, 5.105], [6.318, 10.216, 4.861], [3.878, 3.664, 1.342]]}}, "run_times": ["melt and quench on the learned potential PET-MAD-S 1.6 (with VASP's single points, to correct its pressure), 6 runs (101 atoms): 9,499 to 10,037 s each on 4 vCPUs (AMD EPYC).", "r²SCAN+rVV10 relaxation in VASP, 6 runs (101 atoms): 288 to 2,576 s each on 16 vCPUs (AMD EPYC, Intel Xeon).", "r²SCAN response to a field in VASP, 4 runs (101 atoms): 2,012 to 4,145 s each on 16 vCPUs (AMD EPYC, Intel Xeon).", "r²SCAN+rVV10 force constants in VASP, 4 runs (101 atoms): 716 to 1,916 s each on 16 vCPUs (AMD EPYC, Intel Xeon).", "r²SCAN+rVV10 elastic constants in VASP, 6 runs (101 atoms): 792 to 3,445 s each on 16 vCPUs (AMD EPYC, Intel Xeon).", "HSE06 levels in VASP, 4 runs (101 atoms): 356 to 636 s each on 16 vCPUs (AMD EPYC).", "r²SCAN optical spectrum in VASP, 4 runs (101 atoms): 772 to 1,468 s each on 16 vCPUs (AMD EPYC, Intel Xeon)."]}